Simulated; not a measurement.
{"subject": "Diffusion of W in place of Ta, with one Ta vacancy, along the Σ7 (21-30) twin boundary of TaN (WC type)", "series": ["Vacancies, alone or with a guest, diffusing along the Σ7 (21-30) twin boundary of TaN (WC type), in which the moving element changes", "Diffusion of W in place of Ta, with one Ta vacancy, along grain boundaries of TaN (WC type), in which the boundary changes"], "method": "Plane-wave PAW r²SCAN, at a cutoff of 510 eV, with no spin–orbit coupling, zero-point energy, tunnelling or entropy. The periodic cell has 208 sites and one defect, 9.7 Å from its images. Its size is fixed, as are the atoms at its second boundary, 13.0 Å away. The perfect crystal's cell has 128 sites, and meshes that are about as dense. A learned potential proposed the defect's forms and the hops between them, some of several atoms at once, within about 4.5 Å of the boundary. An optimiser of ours then relaxed on r²SCAN's forces the forms that might be lowest, and the forms and saddles of the lowest routes, aiming at 0.03 eV/Å, on 4 k-points and with a Gaussian smearing of 0.25 eV. Those runs had no spin. It passed by those of the host's hops that the potential, corrected by the case's DFT results, put about 0.3 eV or more under their route's top. For some lesser hop it found only a path that stays under the route's top, and no saddle. Hops in which atoms pass from site to site in a ring round the cell were left out. Each relaxed hop was traced from end to end, in steps that move no atom by more than about 1 Å, so a short one may have no points but its ends and its top. No frequencies were calculated. Each energy is a single point on 23 k-points, with a search for lower electronic states, extrapolated from a smearing of 0.15 eV. There the program solves a few k-points and interpolates to the rest, and the search's trials take a coarser mesh. The other methods are such single points on r²SCAN's deciding structures, on 23 k-points, scaled to their own volume of TaN: PBEsol (480 eV, lengths × 0.9954) and RPBE (480 eV, lengths × 1.0098). Lengths, charges and moments are r²SCAN's. A route is a chain of hops that carries W on without end, at least partly along the named direction, and its migration barrier is its highest point over that defect's lowest form. A guest and its vacancy or extra atom travel together, within about half the cell's width, so routes on which they part are left out. Of the host's atoms only Ta was sent from site to site, so forms and routes with antisites weren't sought, though any that turned up count. They could raise or lower the barrier. Each migration barrier counts from the lowest state in its own cell, so where the boundary binds the mover it can have a higher one than the crystal and still carry more.", "known_errors": "In random cases without a gap, a second search, twice as hard and on another potential, changed the easiest direction's value by 0.03 eV on average (2% of the mean value), and by over 0.1 eV in 4 of 32, and the other direction's by 0.02 eV on average (1% of the mean value), and by over 0.1 eV in 3 of 32. In tests, mostly of metals' grain boundaries, a new search in a cell of about twice the area changed the easiest direction's value by 0.15 eV on average (8% of the mean value), and by over 0.1 eV in 7 of 12, and the other direction's by 0.13 eV on average (6% of the mean value), and by over 0.1 eV in 3 of 11. One ordered boundary or interface at 0 K isn't a real one, which is more disordered and has many routes.", "lab_check": "Too few measurements could be compared to pass or fail our migration barriers in conducting compounds. The mean error of r²SCAN was 1.56 eV for 3 loosely measured activation energies of guests in films of TiN (205% of their size, with all of ours too high). Such measurements disagree widely, and a film may have open gaps between its grains.", "clean_boundary": {"method": "r²SCAN", "crystal": "WC type", "sigma": 7, "disorientation_deg": 38.21, "energy_J_m2": 2.008, "excess_volume_A": 0.55, "work_of_separation_J_m2": 4.87, "roomiest_hole_radius_A": 2.34, "roomiest_hole_radius_in_the_bulk_A": 1.84, "repeat_in_coincidence_cells": 1, "found_by": "A search of 1,916 trials on interatomic potentials, ranked by the learned PET-MAD, varied the grains' slide, the boundary's number of atoms and its repeat, at the crystal's composition. r²SCAN relaxed the lowest candidates, and this is the lowest of those that ended soundly, or the simplest that ties with it. Another form lies within 3% of its energy.", "parted_faces": "That work of separation is to the faces that its cut leaves. "}, "doubts": ["Some of these results are doubtful; see the notes after them."], "in_the_perfect_crystal": [{"defect": "W in place of Ta, with one Ta vacancy", "searched": {"PET-MAD": {"starts": 41, "forms": 15, "paths": 63}, "r²SCAN": {"forms": 12, "paths": 3, "further_tops_looked_at": 2}}, "forms": [{"form": "A", "W": {"neighbours_A": {"N": [2.13, 2.2, 2.2, 2.21, 2.22, 2.22]}, "next_atom_beyond_those_A": 2.88, "Voronoi_volume_A3": 10.4, "from_the_nearest_Ta_site_A": 0.01, "Bader_charge_e": 1.34, "moment_muB": -0.0}, "emptiest_Ta_site_before_it_was_emptied": {"neighbours_A": {"N": [2.23, 2.23, 2.23, 2.23, 2.23, 2.23]}, "next_atom_beyond_those_A": 2.88, "Voronoi_volume_A3": 10.8}, "nearest_atom_to_that_site_now_A": 2.32, "W_to_that_A": 4.12, "over_the_lowest_form_eV": {"r²SCAN": 0.0}}, {"form": "B", "W": {"neighbours_A": {"N": [2.21, 2.21, 2.21, 2.21, 2.21, 2.23]}, "next_atom_beyond_those_A": 2.88, "Voronoi_volume_A3": 10.6, "from_the_nearest_Ta_site_A": 0.0, "Bader_charge_e": 1.28, "moment_muB": -0.01}, "emptiest_Ta_site_before_it_was_emptied": {"neighbours_A": {"N": [2.23, 2.23, 2.23, 2.23, 2.23, 2.23]}, "next_atom_beyond_those_A": 2.88, "Voronoi_volume_A3": 10.8}, "nearest_atom_to_that_site_now_A": 2.33, "W_to_that_A": 5.85, "over_the_lowest_form_eV": {"r²SCAN": 0.07}}, {"form": "C", "W": {"neighbours_A": {"N": [2.18, 2.18, 2.18, 2.25, 2.25, 2.25]}, "next_atom_beyond_those_A": 2.93, "Voronoi_volume_A3": 10.7, "from_the_nearest_Ta_site_A": 0.08, "Bader_charge_e": 1.41, "moment_muB": -0.01}, "emptiest_Ta_site_before_it_was_emptied": {"neighbours_A": {"N": [2.23, 2.23, 2.23, 2.23, 2.23, 2.23]}, "next_atom_beyond_those_A": 2.88, "Voronoi_volume_A3": 10.8}, "nearest_atom_to_that_site_now_A": 2.31, "W_to_that_A": 2.8, "over_the_lowest_form_eV": {"r²SCAN": 0.08}}, {"form": "D", "W": {"neighbours_A": {"N": [2.2, 2.2, 2.2, 2.2, 2.2, 2.2]}, "next_atom_beyond_those_A": 2.88, "Voronoi_volume_A3": 10.5, "from_the_nearest_Ta_site_A": 0.0, "Bader_charge_e": 1.31, "moment_muB": -0.0}, "emptiest_Ta_site_before_it_was_emptied": {"neighbours_A": {"N": [2.23, 2.23, 2.23, 2.23, 2.23, 2.23]}, "next_atom_beyond_those_A": 2.88, "Voronoi_volume_A3": 10.8}, "nearest_atom_to_that_site_now_A": 2.32, "W_to_that_A": 5.87, "over_the_lowest_form_eV": {"r²SCAN": 0.09}}, {"form": "E", "W": {"neighbours_A": {"N": [1.93, 1.93, 1.94]}, "next_atom_beyond_those_A": 3.25, "Voronoi_volume_A3": 14.7, "from_the_nearest_Ta_site_A": 1.44, "Bader_charge_e": 1.33}, "emptiest_Ta_site_before_it_was_emptied": {"neighbours_A": {"N": [2.23, 2.23, 2.23, 2.23, 2.23, 2.23]}, "next_atom_beyond_those_A": 2.88, "Voronoi_volume_A3": 10.8}, "nearest_atom_to_that_site_now_A": 1.44, "W_to_that_A": 1.44, "over_the_lowest_form_eV": {"r²SCAN": 1.31}}], "main_hops": [{"hop": 1, "between_forms": ["C", "E"], "atoms_that_move_A": [["W", 1.36]], "W_at_the_top": {"neighbours_A": {"N": [2.01, 2.01, 2.01]}, "next_atom_beyond_those_A": 2.88, "Voronoi_volume_A3": 13.4, "Bader_charge_e": 1.43}, "top_over_its_two_ends_eV": {"r²SCAN": [2.12, 0.89]}, "top_over_the_lowest_form_eV": {"r²SCAN": 2.19}}, {"hop": 2, "between_forms": ["C", "A"], "atoms_that_move_A": [["Ta", 2.86]], "Ta_at_the_top": {"neighbours_A": {"N": [1.96, 1.98]}, "next_atom_beyond_those_A": 2.51, "Voronoi_volume_A3": 12.8, "Bader_charge_e": 1.89, "moment_muB": -0.2}, "top_over_its_two_ends_eV": {"r²SCAN": [3.82, 3.9]}, "top_over_the_lowest_form_eV": {"r²SCAN": 3.9}}], "lowest_route_in_any_direction": {"hops_in_a_repeat": 8, "repeat_A": 2.88, "highest_hop": 2, "migration_barrier_eV": {"r²SCAN": 3.9, "PBEsol": 3.89, "RPBE": 3.66}}}], "structures": {"of": "W in place of Ta, with one Ta vacancy, at the boundary, relaxed in r²SCAN", "cell_A": [[5.7695, 7.7693, 0.0], [-5.7695, 7.7693, 0.0], [0.0, 0.0, 26.0802]], "boundary_at_z_A": 13.04, "symbols": "N N N N N N N N N N N N Ta Ta Ta Ta Ta Ta Ta Ta Ta Ta Ta Ta Ta Ta Ta Ta N N N N N N N N N N N N N N N N N N N N N N N N N N N N N N N N N N N N N N N N N N N N N N N N N N N N N N N N N N N N N N N N N N N N N N N N N N N N N N N N N N N N N N N N N N N N Ta Ta Ta Ta Ta Ta Ta Ta Ta Ta Ta Ta Ta Ta Ta Ta Ta Ta Ta Ta Ta Ta Ta Ta Ta Ta Ta Ta Ta Ta Ta Ta Ta Ta Ta Ta Ta Ta Ta Ta Ta Ta Ta Ta Ta Ta Ta Ta Ta Ta Ta Ta Ta Ta Ta Ta Ta Ta Ta Ta Ta Ta Ta Ta Ta Ta Ta Ta Ta Ta Ta Ta Ta Ta Ta Ta Ta Ta Ta Ta Ta Ta Ta Ta Ta Ta W", "lowest_form_A": [[-1.44, 12.62, 1.13], [-1.44, 9.42, 24.72], [-2.88, 11.55, 25.09], [1.44, 4.85, 1.13], [1.44, 1.65, 24.72], [0.0, 3.78, 25.09], [1.44, 12.62, 1.13], [1.44, 9.42, 24.72], [0.0, 11.55, 25.09], [4.33, 12.62, 1.13], [4.33, 9.42, 24.72], [2.88, 11.55, 25.09], [-1.44, 10.6, 0.33], [-1.44, 14.56, 1.42], [-1.44, 12.93, 24.48], [-2.88, 7.93, 25.13], [1.44, 2.83, 0.33], [1.44, 6.79, 1.42], [1.44, 5.16, 24.48], [0.0, 0.16, 25.13], [1.44, 10.6, 0.33], [1.44, 14.56, 1.42], [1.44, 12.93, 24.48], [0.0, 7.93, 25.13], [4.33, 10.6, 0.33], [4.33, 14.56, 1.42], [4.33, 12.93, 24.48], [2.88, 7.93, 25.13], [-1.44, 10.38, 2.4], [-1.44, 15.41, 3.3], [-1.44, 12.6, 4.16], [-1.44, 9.79, 5.1], [-1.43, 14.8, 6.08], [-1.43, 12.02, 7.02], [-1.46, 9.24, 7.99], [-1.5, 14.13, 8.94], [-1.45, 11.55, 9.78], [-1.48, 8.48, 10.74], [-1.43, 13.94, 11.66], [-2.86, 11.78, 12.06], [-1.44, 10.7, 14.16], [-1.44, 12.95, 15.43], [-1.44, 7.9, 16.32], [-1.44, 10.72, 17.18], [-1.44, 13.52, 18.14], [-1.44, 8.51, 19.08], [-1.44, 11.28, 20.06], [-1.44, 14.05, 21.02], [-1.44, 9.07, 21.96], [-1.44, 11.73, 22.8], [-1.44, 14.82, 23.81], [1.44, 2.6, 2.4], [1.44, 7.64, 3.29], [1.44, 4.82, 4.15], [1.43, 2.02, 5.1], [1.44, 7.02, 6.05], [1.44, 4.25, 7.02], [1.48, 1.55, 7.91], [1.45, 6.45, 8.94], [1.4, 3.73, 9.78], [1.44, 0.78, 10.82], [1.45, 6.13, 11.67], [0.0, 3.98, 12.05], [1.45, 2.93, 14.14], [1.44, 5.17, 15.44], [1.44, 0.13, 16.32], [1.44, 2.95, 17.18], [1.44, 5.75, 18.14], [1.44, 0.74, 19.08], [1.44, 3.51, 20.06], [1.44, 6.28, 21.02], [1.44, 1.3, 21.96], [1.44, 3.96, 22.8], [1.44, 7.05, 23.81], [1.44, 10.38, 2.4], [1.44, 15.41, 3.3], [1.44, 12.6, 4.16], [1.44, 9.79, 5.1], [1.43, 14.8, 6.08], [1.44, 12.02, 7.02], [1.46, 9.24, 7.99], [1.5, 14.13, 8.93], [1.45, 11.55, 9.78], [1.49, 8.48, 10.75], [1.41, 13.93, 11.65], [-0.0, 11.78, 12.04], [1.44, 10.69, 14.16], [1.44, 12.94, 15.43], [1.44, 7.9, 16.31], [1.44, 10.72, 17.18], [1.44, 13.51, 18.14], [1.44, 8.51, 19.08], [1.44, 11.28, 20.06], [1.44, 14.05, 21.02], [1.44, 9.07, 21.96], [1.44, 11.73, 22.8], [1.44, 14.82, 23.81], [4.33, 10.38, 2.4], [4.33, 15.42, 3.29], [4.33, 12.59, 4.15], [4.34, 9.79, 5.1], [4.33, 14.79, 6.05], [4.33, 12.02, 7.02], [4.29, 9.32, 7.92], [4.32, 14.22, 8.94], [4.37, 11.49, 9.78], [4.3, 8.54, 10.83], [4.33, 13.89, 11.67], [2.86, 11.77, 12.07], [4.32, 10.69, 14.14], [4.33, 12.94, 15.44], [4.32, 7.89, 16.32], [4.33, 10.72, 17.18], [4.33, 13.52, 18.14], [4.33, 8.51, 19.08], [4.33, 11.28, 20.06], [4.33, 14.05, 21.02], [4.33, 9.07, 21.96], [4.33, 11.73, 22.8], [4.33, 14.82, 23.81], [-2.88, 11.97, 2.55], [-2.89, 9.23, 3.48], [-2.88, 14.25, 4.43], [-2.88, 11.47, 5.43], [-2.89, 8.7, 6.38], [-2.88, 13.68, 7.35], [-2.89, 10.91, 8.32], [-3.01, 8.14, 9.26], [-2.88, 13.09, 10.26], [-1.42, 10.36, 11.45], [-1.44, 12.74, 13.36], [-1.44, 8.76, 14.45], [-2.88, 11.35, 15.57], [-2.89, 14.08, 16.52], [-2.89, 9.06, 17.46], [-2.89, 11.83, 18.46], [-2.88, 14.61, 19.41], [-2.88, 9.61, 20.37], [-2.88, 12.38, 21.37], [-2.88, 15.16, 22.3], [-2.88, 10.19, 23.31], [0.0, 4.2, 2.54], [0.0, 1.46, 3.49], [0.0, 6.48, 4.43], [0.0, 3.7, 5.43], [0.0, 0.95, 6.42], [0.0, 5.92, 7.34], [0.0, 3.12, 8.3], [-0.0, 5.33, 10.26], [1.51, 2.62, 11.55], [0.01, 7.61, 12.07], [1.44, 4.97, 13.37], [1.42, 0.99, 14.45], [-0.0, 3.58, 15.57], [-0.0, 6.31, 16.52], [-0.0, 1.29, 17.46], [-0.0, 4.07, 18.46], [-0.0, 6.84, 19.41], [-0.0, 1.84, 20.37], [-0.0, 4.61, 21.37], [-0.0, 7.39, 22.3], [0.0, 2.42, 23.31], [0.0, 11.97, 2.55], [0.0, 9.23, 3.49], [0.0, 14.26, 4.46], [0.0, 11.47, 5.44], [0.0, 8.69, 6.38], [0.0, 13.69, 7.41], [0.0, 10.91, 8.34], [0.0, 8.13, 9.26], [0.0, 13.11, 10.24], [1.42, 10.36, 11.46], [-0.02, 15.45, 12.03], [1.43, 12.74, 13.36], [1.45, 8.75, 14.44], [-0.0, 11.35, 15.57], [-0.0, 14.08, 16.52], [-0.0, 9.06, 17.46], [-0.0, 11.84, 18.46], [-0.0, 14.61, 19.41], [-0.0, 9.61, 20.37], [-0.0, 12.38, 21.37], [0.0, 15.16, 22.3], [0.0, 10.19, 23.31], [2.88, 11.97, 2.55], [2.89, 9.23, 3.48], [2.88, 14.25, 4.43], [2.88, 11.47, 5.43], [2.89, 8.7, 6.38], [2.89, 13.68, 7.35], [2.89, 10.91, 8.32], [3.01, 8.14, 9.26], [2.88, 13.09, 10.26], [4.26, 10.39, 11.56], [2.88, 15.38, 12.1], [4.33, 12.74, 13.37], [4.32, 8.74, 14.44], [2.88, 11.35, 15.57], [2.88, 14.08, 16.52], [2.88, 9.06, 17.46], [2.88, 11.84, 18.46], [2.88, 14.61, 19.41], [2.88, 9.61, 20.37], [2.88, 12.38, 21.37], [2.88, 15.16, 22.3], [2.88, 10.19, 23.31], [-2.89, 15.39, 12.09]], "top_of_the_easiest_route_A": [[-1.44, 12.62, 1.13], [-1.44, 9.42, 24.72], [-2.88, 11.55, 25.09], [1.44, 4.85, 1.13], [1.44, 1.65, 24.72], [0.0, 3.78, 25.09], [1.44, 12.62, 1.13], [1.44, 9.42, 24.72], [0.0, 11.55, 25.09], [4.33, 12.62, 1.13], [4.33, 9.42, 24.72], [2.88, 11.55, 25.09], [-1.44, 10.6, 0.33], [-1.44, 14.56, 1.42], [-1.44, 12.93, 24.48], [-2.88, 7.93, 25.13], [1.44, 2.83, 0.33], [1.44, 6.79, 1.42], [1.44, 5.16, 24.48], [0.0, 0.16, 25.13], [1.44, 10.6, 0.33], [1.44, 14.56, 1.42], [1.44, 12.93, 24.48], [0.0, 7.93, 25.13], [4.33, 10.6, 0.33], [4.33, 14.56, 1.42], [4.33, 12.93, 24.48], [2.88, 7.93, 25.13], [-1.44, 10.38, 2.39], [-1.43, 15.42, 3.29], [-1.43, 12.59, 4.14], [-1.42, 9.79, 5.1], [-1.42, 14.79, 6.04], [-1.42, 12.02, 7.01], [-1.42, 9.24, 7.98], [-1.41, 14.23, 8.92], [-1.44, 11.55, 9.74], [-1.4, 8.47, 10.77], [-1.42, 13.84, 11.67], [-2.88, 11.68, 12.09], [-1.43, 10.7, 14.22], [-1.44, 12.97, 15.45], [-1.48, 7.97, 16.23], [-1.45, 10.74, 17.19], [-1.47, 13.52, 18.17], [-1.47, 8.5, 19.06], [-1.46, 11.28, 20.07], [-1.46, 14.04, 21.04], [-1.45, 9.06, 21.97], [-1.45, 11.72, 22.8], [-1.45, 14.82, 23.82], [1.45, 2.61, 2.39], [1.45, 7.65, 3.29], [1.46, 4.82, 4.14], [1.46, 2.02, 5.1], [1.46, 7.02, 6.04], [1.46, 4.26, 6.99], [1.47, 1.49, 7.99], [1.47, 6.46, 8.92], [1.48, 3.81, 9.7], [1.48, 0.78, 10.88], [1.48, 6.1, 11.67], [0.07, 3.91, 12.08], [1.45, 2.97, 14.21], [1.41, 5.2, 15.48], [1.32, 0.24, 16.42], [1.44, 2.95, 17.2], [1.43, 5.76, 18.15], [1.44, 0.74, 19.1], [1.44, 3.51, 20.07], [1.43, 6.28, 21.03], [1.44, 1.3, 21.97], [1.44, 3.96, 22.8], [1.44, 7.05, 23.82], [1.45, 10.38, 2.4], [1.45, 15.42, 3.29], [1.46, 12.59, 4.15], [1.46, 9.79, 5.1], [1.46, 14.79, 6.05], [1.46, 12.02, 7.01], [1.47, 9.24, 7.98], [1.47, 14.23, 8.92], [1.47, 11.57, 9.74], [1.48, 8.45, 10.78], [1.48, 13.84, 11.6], [0.0, 11.69, 12.02], [1.47, 10.7, 14.2], [1.48, 13.1, 15.34], [1.4, 7.9, 16.33], [1.45, 10.77, 17.18], [1.35, 13.49, 18.25], [1.43, 8.52, 19.08], [1.43, 11.28, 20.07], [1.43, 14.05, 21.04], [1.43, 9.07, 21.97], [1.44, 11.73, 22.8], [1.44, 14.82, 23.82], [4.33, 10.38, 2.4], [4.34, 15.42, 3.29], [4.34, 12.59, 4.14], [4.34, 9.79, 5.1], [4.34, 14.79, 6.04], [4.35, 12.02, 7.01], [4.36, 9.24, 7.99], [4.36, 14.22, 8.92], [4.39, 11.53, 9.75], [4.38, 8.46, 10.79], [4.39, 13.84, 11.65], [2.93, 11.69, 12.03], [4.34, 10.68, 14.19], [4.37, 12.91, 15.4], [4.33, 7.9, 16.34], [4.28, 10.76, 17.19], [4.37, 13.49, 18.23], [4.29, 8.52, 19.1], [4.3, 11.29, 20.07], [4.31, 14.06, 21.03], [4.31, 9.07, 21.97], [4.32, 11.73, 22.8], [4.32, 14.82, 23.82], [-2.88, 11.97, 2.54], [-2.87, 9.23, 3.48], [-2.87, 14.26, 4.42], [-2.87, 11.47, 5.42], [-2.86, 8.69, 6.38], [-2.86, 13.69, 7.33], [-2.88, 10.93, 8.31], [-2.86, 8.14, 9.28], [-2.88, 13.06, 10.25], [-1.44, 10.38, 11.42], [-2.85, 15.35, 12.1], [-1.43, 12.7, 13.37], [-2.89, 11.35, 15.61], [-2.91, 14.1, 16.53], [-2.91, 9.02, 17.4], [-2.9, 11.84, 18.48], [-2.91, 14.62, 19.43], [-2.9, 9.6, 20.36], [-2.9, 12.38, 21.38], [-2.9, 15.16, 22.3], [-2.89, 10.19, 23.31], [0.0, 4.2, 2.54], [0.01, 1.46, 3.48], [0.01, 6.48, 4.42], [0.02, 3.7, 5.42], [0.02, 0.92, 6.38], [0.02, 5.92, 7.33], [0.05, 3.16, 8.32], [0.04, 0.38, 9.29], [0.06, 5.29, 10.26], [1.48, 2.38, 12.33], [0.05, 7.58, 12.09], [1.46, 5.01, 13.42], [0.0, 3.57, 15.6], [-0.15, 6.31, 16.52], [-0.04, 1.32, 17.5], [-0.01, 4.08, 18.5], [-0.02, 6.84, 19.42], [-0.02, 1.85, 20.39], [-0.01, 4.62, 21.39], [-0.01, 7.39, 22.3], [-0.0, 2.42, 23.31], [0.01, 11.97, 2.54], [0.01, 9.23, 3.48], [0.02, 14.25, 4.43], [0.02, 11.47, 5.42], [0.02, 8.69, 6.37], [0.02, 13.69, 7.34], [0.02, 10.9, 8.32], [0.03, 8.13, 9.25], [0.02, 13.1, 10.24], [1.47, 10.35, 11.38], [0.03, 15.32, 12.13], [1.47, 12.65, 13.29], [1.45, 8.75, 14.47], [0.02, 11.4, 15.6], [0.04, 14.08, 16.62], [-0.03, 9.08, 17.43], [-0.02, 11.84, 18.5], [-0.02, 14.61, 19.45], [-0.02, 9.61, 20.37], [-0.01, 12.38, 21.39], [-0.01, 15.16, 22.31], [-0.01, 10.19, 23.31], [2.89, 11.97, 2.54], [2.9, 9.23, 3.48], [2.9, 14.25, 4.43], [2.9, 11.47, 5.43], [2.91, 8.69, 6.37], [2.91, 13.69, 7.34], [2.92, 10.9, 8.32], [2.92, 8.13, 9.26], [2.93, 13.08, 10.24], [4.39, 10.36, 11.46], [2.95, 15.29, 12.07], [4.36, 12.68, 13.36], [4.4, 8.74, 14.47], [2.91, 11.41, 15.56], [2.05, 15.11, 14.77], [2.86, 9.08, 17.46], [2.87, 11.89, 18.49], [2.86, 14.59, 19.4], [2.87, 9.62, 20.38], [2.87, 12.39, 21.38], [2.88, 15.16, 22.3], [2.88, 10.2, 23.31], [-1.36, 8.8, 14.39]]}, "notes_on_the_results": {"doubts": ["For W in place of Ta, with one Ta vacancy, at the boundary: the final single point at its highest point along [4-510] is magnetic, which lowers it by 0.08 eV in r²SCAN, and it wasn't relaxed in that state.", "For W in place of Ta, with one Ta vacancy, in the perfect crystal: the final single point at its highest point in any direction is magnetic, which lowers it by 0.08 eV in r²SCAN, and it wasn't relaxed in that state.", "The migration barrier in the easiest direction may be too high, as a route that might be lower wasn't finished.", "The migration barrier along [0001] may be too high, as a route that might be lower wasn't finished."]}, "run_times": ["search for forms and paths on the learned potential PET-MAD (207 atoms): 7,784 s on 16 vCPUs (Intel Xeon).", "r²SCAN relaxations of forms, paths and saddles in the DFT code, 29 runs (207 atoms): 22 to 263 s each on one H100.", "force constants on the learned potential PET-MAD, from which DFT's optimiser starts, 27 runs (207 atoms): 48 to 392 s each on 8 vCPUs (AMD EPYC, AMD EPYC 9755, Intel Xeon).", "search for forms and paths on the learned potential PET-MAD, 25 runs (127 to 207 atoms): 2 to 3,398 s each on 8 vCPUs (AMD EPYC, Intel Xeon).", "r²SCAN single point, with a search for lower electronic states, in the DFT code, 15 runs (127 to 207 atoms): 43 to 180 s each on one H100.", "PBEsol stresses of the perfect crystal, for its lattice, in the DFT code (2 atoms): 7 s on 16 vCPUs (AMD EPYC).", "PBEsol single point, with a search for lower electronic states, in the DFT code, 5 runs (127 to 207 atoms): 28 to 53 s each on one H100.", "RPBE stresses of the perfect crystal, for its lattice, in the DFT code (2 atoms): 10 s on 16 vCPUs (AMD EPYC).", "RPBE single point, with a search for lower electronic states, in the DFT code, 5 runs (127 to 207 atoms): 42 to 108 s each on one H100.", "r²SCAN single point, with a search for lower electronic states, in the DFT code, 2 runs (128 to 208 atoms): 491 to 4,713 s each on 16 vCPUs (AMD EPYC, AMD EPYC 9755).", "PBEsol single point, with a search for lower electronic states, in the DFT code, 2 runs (128 to 208 atoms): 308 to 1,397 s each on 16 vCPUs (AMD EPYC, Intel Xeon 6975P-C).", "RPBE single point, with a search for lower electronic states, in the DFT code, 2 runs (128 to 208 atoms): 261 to 1,373 s each on 16 vCPUs (AMD EPYC, Intel Xeon 6975P-C).", "r²SCAN relaxations of forms, paths and saddles in the DFT code, 16 runs (127 atoms): 484 to 2,084 s each on 8 vCPUs (AMD EPYC 9755)."]}